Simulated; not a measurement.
{"formula": "BiTaO4", "space_group": "Pnna", "property": "relaxed structure and ground state", "method": {"name": "r²SCAN0", "program": "dft", "in_general": "The crystal is relaxed with density functional theory in a plane-wave PAW code, using r²SCAN0, a hybrid of r²SCAN with a quarter of exact exchange, with spin. DFT starts from a learned potential's guess (PET-MAD or PET-OMat) where that lies near the starting structure, and from the starting structure too where the guess goes far. A few collinear magnetic orders are tried wherever a moment survives, and the relaxation keeps the starting symmetry unless such an order lowers it. All this is at 0 K, for perfectly ordered crystals, without zero-point energy, spin–orbit coupling, a Hubbard U or long-range dispersion forces. Here r²SCAN relaxes each crystal first and searches its magnetic orders. r²SCAN0 then relaxes it again on a coarser k-mesh, and its energy is corrected to the usual mesh by the change that r²SCAN shows between the two. In HSE06, where we tested it, that leaves an error of about 2 meV per atom in an insulator, and up to 20 in a metal. Where both functionals give a crystal no moments and a gap of over 0.15 eV, and r²SCAN shows that the coarser mesh displaces its structure, that is corrected in the same way.", "caveats": ["Spin–orbit coupling, which is left out, may narrow this gap. In our tests on 266 insulators with bismuth, pooled over methods from PBE and r²SCAN to hybrids and G₀W₀, it took 0.45 eV off the gap in the median, and up to 1.7."]}, "structure": {"cell": {"a": 5.618, "b": 11.749, "c": 4.958}, "sites": [["Bi", "4c", 0.25, 0, 0.2187], ["Ta", "4d", 0.6361, 0.25, 0.25], ["O", "8e", 0.0855, 0.0974, 0.9129], ["O", "8e", 0.1431, 0.6963, 0.0061]], "relaxed_in": "r²SCAN0", "starting_structure": "a measured one from the Crystallography Open Database", "before_relaxation": {"space_group": "Pnna", "cell": {"a": 5.638, "b": 11.773, "c": 4.961}, "sites": [["Bi", "4c", 0.25, 0, 0.2208], ["Ta", "4d", 0.6371, 0.25, 0.25], ["O", "8e", 0.081, 0.093, 0.906], ["O", "8e", 0.136, 0.697, 0.037]]}}, "values": {"volume_Å3_per_atom": 13.63, "density_g_per_cm3": 9.21, "formation_energy_eV_per_atom": -2.416, "band_gap_eV": 5.61, "least_direct_gap_eV": 5.65, "magnetic_order": "none"}, "measured": ["Measured at an unlisted temperature: a = 5.638 Å, b = 11.773 Å and c = 4.961 Å (Lee et al., Journal of Solid State Chemistry 174, 310, 2003; COD 1532721). The relaxed volume is 0.6% smaller. In the measured cell, the relaxed fractional coordinates put every atom within 0.16 Å of its measured place."], "notes_on_the_results": {"notes": ["Relaxed BiTaO₄: space group Pnna, 24 atoms in the primitive cell, 13.63 Å³ per atom, 9.21 g/cm³", "Neighbours: Bi has 6 O (2 at 2.11, 2 at 2.30 and 2 at 2.75 Å). Ta has 6 O (2 at 1.88, 2 at 1.99 and 2 at 2.08 Å) [TaO₆ octahedron, uneven bonds, angles 82 to 98°]. O1 has 1 Ta at 1.99 Å and 2 Bi at 2.11 and 2.30 Å. O2 has 2 Ta at 1.88 and 2.08 Å (142° apart) and 1 Bi at 2.75 Å. The shortest Bi–Bi distance is 3.55 Å, Bi–Ta 3.65 Å and Ta–Ta 3.75 Å.", "DFT ends in this structure both from the starting structure and from a learned potential's guess. Those two relaxations were in r²SCAN, from whose result r²SCAN0 went on.", "Formation energy: −2.416 eV per atom, from rhombohedral Bi (space group R-3m), bcc Ta (space group Im-3m) and O₂ molecules.", "Magnetism: no moments.", "r²SCAN had relaxed the crystal to 13.87 Å³ per atom.", "Band gap (r²SCAN0): 5.61 eV, indirect, from a point near k = (0, 0, 0.33) to a point near k = (0.19, 0, 0). The least direct gap is 5.65 eV, at Γ. Spin–orbit coupling, which is left out, may narrow this gap. In our tests on 266 insulators with bismuth, pooled over methods from PBE and r²SCAN to hybrids and G₀W₀, it took 0.45 eV off the gap in the median, and up to 1.7. On this structure r²SCAN's gap is 3.65 eV, from Γ to a point near k = (0.19, 0, 0), and its least direct gap is 3.68 eV. Here k is in the reciprocal axes of the conventional cell."]}, "run_times": {"this_calculation": ["r²SCAN single point, 4 runs (24 atoms): from 13 s (8 k-points) to 71 s (24 k-points, spin-polarised) on 4 vCPUs (Intel Xeon), summing to 2.8 min.", "r²SCAN single point (24 atoms, 120 k-points): 6 s on 16 vCPUs (AMD EPYC).", "r²SCAN relaxation, 2 runs (24 atoms): 64 s (16 k-points, 10 steps) and 72 s (24 k-points, 8 steps) on 4 vCPUs (AMD EPYC).", "r²SCAN0 relaxation (24 atoms, 8 k-points, 9 steps): 4.0 min on 16 vCPUs (AMD EPYC).", "r²SCAN single point with band energies (24 atoms, 24 k-points, bands at 71 k-points): 21 s on 16 vCPUs (Intel Xeon).", "r²SCAN single point with band energies (24 atoms, 24 k-points, bands at 16 k-points): 29 s on 4 vCPUs (Intel Xeon).", "r²SCAN0 single point with band energies (24 atoms, 18 k-points, bands at 4 k-points): 99 s on 16 vCPUs (Intel Xeon).", "Together these used 2.0 vCPU-hours."]}}